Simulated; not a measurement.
{"material": "CoAl on Ge(111)", "family": "metallic compounds on silicon and germanium", "design": {"semiconductor": "Ge", "face": "(111)", "contact": "CoAl"}, "name": "CoAl on Ge(111)", "semiconductor": "Ge", "semiconductor_face": "(111)", "contact": "CoAl", "contact_structure": "CsCl type", "contact_space_group": "Pm-3m", "spin": "none, so any magnetic order is left out", "terminating_element": null, "segregated_element": null, "method": "Periodic cells of alternating semiconductor and contact, each with two interfaces and its own orientation of the contact, which takes the strain. The learned potential PET-MAD chose each cell's endings and arrangement. Our DFT code then relaxed all but the semiconductor's middle in r²SCAN (PAW, 480 eV). A barrier joins r²SCAN's Fermi level to the bulk's HSE06 band edges through the electrostatic potential in that middle, with spin–orbit coupling in the valence edge. It and the interface energy are means of the cell's two interfaces. The interface energy is against the bulk semiconductor and the strained contact, whose strain energy is the learned potential's, at the chemical potentials given, which are in the middle of any range that is left free, and against the pure element for any added atoms. That with no reservoir has each cell at the potentials that favour it least, of those that the two crystals allow. A relaxation has settled once its forces are under 0.12 eV/Å and the next step promises under 0.03 eV, or once they are under 0.35 eV/Å and two steps have gained under 0.03 eV.", "check_against_measurements": {"summary": "This method failed its comparison with measurements on such contacts. Against published barriers of 12 compound contacts on Si and Ge, half of them sputtered nitrides and most with one reading, it was 0.30 eV off (root mean square). The difference between two contacts was 0.36 eV off, which is worse than the 0.26 eV of predicting none, and had the right sign in only 7 of 18 pairs that differ by 0.2 eV or more. Three of the nitrides, including the worst miss, had an amorphous layer at the interface, which the calculation lacks, but it fails without them too. SiGe and interface energies are unchecked. So these values are this method's, and aren't known to be a real contact's.", "properties": {}}, "known_limit": "In the comparison with measurements, six of the seven contacts on Ge whose electron barriers were calculated under 0.35 eV measure 0.49 to 0.60 eV. So a low calculated electron barrier on Ge, or a high one for holes, is probably not a real contact's.", "notes": ["every interface is clean and at 0 K; the search lets the outer 3 to 4 Å of each crystal mix, which for a reactive metal can take up most or all of the contact, as that may be only 11 Å thick", "the search is short and can miss the lowest arrangement, and the barriers have no image lowering or band bending", "the k-mesh is shifted to leave out the zone's centre, so states at a band's very edge aren't sampled; a negative barrier means that the Fermi level lies in the band, and its size is rough", "VASP supplied the band edges' small steps from the k-mesh to the true extrema, and the spin–orbit shift"], "caution": "Some of these results are doubtful; see the notes after them.", "electron_barrier_eV": 0.3, "hole_barrier_eV": 0.35, "hse06_band_gap_eV": 0.65, "interface_energy_J_per_m2": 1.12, "interface_energy_with_no_reservoir_J_per_m2": 1.39, "values_are": "means over the cells", "cells_without_a_result": 0, "barrier_standard_error_eV": 0.14, "barrier_standard_error_is": "from these cells' scatter", "chemical_potentials_against_the_elements_eV": {"Ge": 0.0, "Co": -0.54, "Al": -0.54}, "cells": [{"contact_face": "(111)", "contact_strains_percent": [0.5, 0.5], "area_angstrom2": 41.8, "formula": "Al24Co21Ge48", "electron_barrier_eV": 0.07, "hole_barrier_eV": 0.58, "interface_energy_J_per_m2": 0.75, "k_mesh": [4, 4, 1], "largest_force_eV_per_angstrom": 0.064, "relaxation_settled": true, "thickest_mixed_layer_angstrom": 0.0, "contact_atoms": 45, "contact_atoms_over_3.6_angstrom_from_the_semiconductors": 33, "structure_from_the_learned_potential": {"lattice_angstrom": [[0.0, 6.951, 0.0], [-6.02, -3.476, 0.0], [-2.033, -1.162, 38.772]], "species": ["Al", "Al", "Al", "Co", "Co", "Co", "Al", "Al", "Al", "Co", "Co", "Co", "Al", "Al", "Al", "Ge", "Ge", "Ge", "Ge", "Ge", "Ge", "Ge", "Ge", "Ge", "Ge", "Ge", "Ge", "Ge", "Ge", "Ge", "Ge", "Ge", "Ge", "Ge", "Ge", "Ge", "Ge", "Ge", "Ge", "Ge", "Ge", "Ge", "Ge", "Ge", "Ge", "Ge", "Ge", "Ge", "Ge", "Ge", "Ge", "Ge", "Ge", "Ge", "Ge", "Ge", "Ge", "Ge", "Ge", "Ge", "Ge", "Ge", "Ge", "Al", "Al", "Al", "Co", "Co", "Co", "Al", "Al", "Al", "Co", "Co", "Co", "Al", "Al", "Al", "Co", "Co", "Co", "Al", "Al", "Al", "Co", "Co", "Co", "Al", "Al", "Al", "Co", "Co", "Co"], "cartesian_positions_angstrom": [[-4.003, 2.318, -16.941], [-1.997, 5.794, -16.941], [-6.01, -1.157, -16.941], [-6.01, 3.475, -16.145], [-1.996, 3.475, -16.145], [-4.003, -0.001, -16.145], [-6.01, 1.159, -15.27], [-4.004, 4.635, -15.27], [-1.997, 1.159, -15.27], [-6.01, -1.159, -14.496], [-4.004, 2.316, -14.496], [-1.997, 5.792, -14.496], [-6.01, 3.475, -13.771], [-1.997, 3.475, -13.771], [-4.004, -0.0, -13.771], [-6.009, -1.16, -12.132], [-4.003, 2.316, -12.132], [-1.996, 5.792, -12.132], [-6.009, 3.475, -11.078], [-1.995, 3.476, -11.078], [-4.002, -0.0, -11.078], [-6.014, 3.475, -8.622], [-4.007, -0.0, -8.622], [-2.001, 3.475, -8.622], [-2.001, 1.158, -7.791], [-6.015, 1.157, -7.791], [-4.008, 4.633, -7.791], [-2.007, 1.158, -5.325], [-4.013, -2.317, -5.325], [0.0, 4.634, -5.325], [0.0, 2.317, -4.506], [-2.007, 5.793, -4.506], [-4.013, 2.317, -4.506], [0.0, 2.317, -2.048], [-2.007, -1.158, -2.048], [-4.013, 2.317, -2.048], [-4.013, 0.0, -1.229], [0.0, 6.951, -1.229], [-2.007, 3.476, -1.229], [-4.013, 0.0, 1.229], [0.0, 0.0, 1.229], [-2.007, 3.476, 1.229], [-2.007, 1.158, 2.048], [-4.013, 4.634, 2.048], [0.0, 4.634, 2.048], [-2.007, 1.158, 4.506], [-4.013, -2.317, 4.506], [0.0, 4.634, 4.506], [0.0, 2.317, 5.325], [-2.007, 5.793, 5.325], [-4.013, 2.317, 5.325], [-4.017, 2.318, 7.791], [-2.012, 5.792, 7.791], [-6.023, -1.16, 7.791], [-4.018, 0.001, 8.623], [-2.01, 3.475, 8.622], [-6.025, 3.475, 8.622], [-4.025, 0.006, 11.082], [-2.019, 3.481, 11.082], [-0.012, 0.006, 11.082], [-4.027, -2.312, 12.135], [-2.02, 1.163, 12.135], [-0.013, 4.639, 12.135], [-4.027, 0.002, 13.774], [-0.014, 0.002, 13.774], [-2.021, 3.478, 13.774], [-4.027, -2.317, 14.499], [-2.02, 1.159, 14.499], [-0.014, 4.635, 14.499], [-4.027, 2.317, 15.272], [-0.014, 2.317, 15.272], [-2.021, -1.158, 15.272], [-0.015, -0.0, 16.149], [-4.028, -0.0, 16.149], [-2.021, 3.475, 16.149], [-4.028, -2.317, 16.945], [-2.022, 1.158, 16.945], [-0.015, 4.634, 16.945], [-4.028, 2.317, 17.766], [-2.021, -1.159, 17.766], [-0.015, 2.317, 17.766], [-2.022, 3.475, 18.575], [-0.015, -0.001, 18.575], [-4.029, -0.001, 18.575], [-0.015, 4.633, 19.389], [-4.028, -2.318, 19.389], [-2.022, 1.158, 19.389], [-4.029, 2.316, 20.201], [-2.022, -1.16, 20.201], [-0.016, 2.316, 20.201], [-2.022, 3.474, 21.011], [-0.016, -0.002, 21.011], [-4.029, -0.002, 21.011]]}, "structure_relaxed_in_r2scan": {"lattice_angstrom": [[0.0, 6.951, 0.0], [-6.02, -3.476, 0.0], [-2.05, -1.147, 38.788]], "species": ["Al", "Al", "Al", "Co", "Co", "Co", "Al", "Al", "Al", "Co", "Co", "Co", "Al", "Al", "Al", "Ge", "Ge", "Ge", "Ge", "Ge", "Ge", "Ge", "Ge", "Ge", "Ge", "Ge", "Ge", "Ge", "Ge", "Ge", "Ge", "Ge", "Ge", "Ge", "Ge", "Ge", "Ge", "Ge", "Ge", "Ge", "Ge", "Ge", "Ge", "Ge", "Ge", "Ge", "Ge", "Ge", "Ge", "Ge", "Ge", "Ge", "Ge", "Ge", "Ge", "Ge", "Ge", "Ge", "Ge", "Ge", "Ge", "Ge", "Ge", "Al", "Al", "Al", "Co", "Co", "Co", "Al", "Al", "Al", "Co", "Co", "Co", "Al", "Al", "Al", "Co", "Co", "Co", "Al", "Al", "Al", "Co", "Co", "Co", "Al", "Al", "Al", "Co", "Co", "Co"], "cartesian_positions_angstrom": [[-4.003, 2.314, -16.945], [-1.996, 5.79, -16.945], [-6.01, -1.161, -16.945], [-6.012, 3.474, -16.146], [-1.999, 3.474, -16.146], [-4.005, -0.001, -16.146], [-6.017, 1.16, -15.297], [-4.01, 4.636, -15.297], [-2.004, 1.16, -15.297], [-6.017, -1.157, -14.484], [-4.011, 2.318, -14.484], [-2.004, 5.794, -14.484], [-6.01, 3.473, -13.794], [-1.997, 3.473, -13.794], [-4.003, -0.003, -13.794], [-6.024, -1.153, -12.133], [-4.017, 2.323, -12.133], [-2.01, 5.798, -12.133], [-6.006, 3.47, -11.051], [-1.992, 3.47, -11.051], [-3.999, -0.005, -11.051], [-6.02, 3.476, -8.598], [-4.013, 0.001, -8.598], [-2.006, 3.476, -8.598], [-1.998, 1.154, -7.786], [-6.011, 1.154, -7.786], [-4.005, 4.63, -7.786], [-2.007, 1.158, -5.325], [-4.013, -2.317, -5.325], [0.0, 4.634, -5.325], [0.0, 2.317, -4.506], [-2.007, 5.793, -4.506], [-4.013, 2.317, -4.506], [0.0, 2.317, -2.048], [-2.007, -1.158, -2.048], [-4.013, 2.317, -2.048], [-4.013, 0.0, -1.229], [0.0, 6.951, -1.229], [-2.007, 3.476, -1.229], [-4.013, 0.0, 1.229], [0.0, 0.0, 1.229], [-2.007, 3.476, 1.229], [-2.007, 1.158, 2.048], [-4.013, 4.634, 2.048], [0.0, 4.634, 2.048], [-2.007, 1.158, 4.506], [-4.013, -2.317, 4.506], [0.0, 4.634, 4.506], [0.0, 2.317, 5.325], [-2.007, 5.793, 5.325], [-4.013, 2.317, 5.325], [-4.023, 2.319, 7.786], [-2.016, 5.795, 7.786], [-6.03, -1.156, 7.786], [-4.014, -0.003, 8.598], [-2.008, 3.473, 8.598], [-6.021, 3.473, 8.598], [-4.028, 0.004, 11.051], [-2.021, 3.479, 11.051], [-0.015, 0.004, 11.051], [-4.01, -2.325, 12.135], [-2.003, 1.15, 12.135], [0.003, 4.626, 12.135], [-4.025, -0.003, 13.795], [-0.011, -0.003, 13.795], [-2.018, 3.473, 13.795], [-4.017, -2.324, 14.485], [-2.01, 1.151, 14.485], [-0.004, 4.627, 14.485], [-4.017, 2.31, 15.298], [-0.004, 2.31, 15.298], [-2.011, -1.166, 15.298], [-0.008, -0.005, 16.147], [-4.021, -0.005, 16.147], [-2.015, 3.471, 16.147], [-4.024, -2.321, 16.945], [-2.017, 1.155, 16.945], [-0.01, 4.63, 16.945], [-4.028, 2.316, 17.764], [-2.021, -1.16, 17.764], [-0.015, 2.316, 17.764], [-2.024, 3.476, 18.581], [-0.018, 0.0, 18.581], [-4.031, 0.0, 18.581], [-0.021, 4.636, 19.394], [-4.034, -2.315, 19.394], [-2.028, 1.16, 19.394], [-4.038, 2.321, 20.206], [-2.031, -1.155, 20.206], [-0.025, 2.321, 20.207], [-2.034, 3.481, 21.024], [-0.028, 0.006, 21.024], [-4.041, 0.006, 21.024]]}}, {"contact_face": "(111)", "contact_strains_percent": [0.5, 0.5], "area_angstrom2": 41.8, "formula": "Al21Co23Ge45", "electron_barrier_eV": 0.27, "hole_barrier_eV": 0.39, "interface_energy_J_per_m2": 1.13, "rough_electron_barriers_at_the_semiconductors_upper_and_lower_faces_from_the_field_in_its_middle_eV": [0.0, 0.54], "k_mesh": [4, 4, 1], "largest_force_eV_per_angstrom": 0.046, "relaxation_settled": true, "thickest_mixed_layer_angstrom": 0.0, "contact_atoms": 44, "contact_atoms_over_3.6_angstrom_from_the_semiconductors": 27, "structure_from_the_learned_potential": {"lattice_angstrom": [[0.0, 6.951, 0.0], [-6.02, -3.476, 0.0], [-2.015, -3.475, 36.48]], "species": ["Co", "Co", "Co", "Al", "Al", "Al", "Co", "Co", "Co", "Al", "Al", "Al", "Co", "Co", "Ge", "Ge", "Ge", "Ge", "Ge", "Ge", "Ge", "Ge", "Ge", "Ge", "Ge", "Ge", "Ge", "Ge", "Ge", "Ge", "Ge", "Ge", "Ge", "Ge", "Ge", "Ge", "Ge", "Ge", "Ge", "Ge", "Ge", "Ge", "Ge", "Ge", "Ge", "Ge", "Ge", "Ge", "Ge", "Ge", "Ge", "Ge", "Ge", "Ge", "Ge", "Ge", "Ge", "Ge", "Ge", "Co", "Co", "Co", "Al", "Al", "Al", "Co", "Co", "Co", "Al", "Al", "Al", "Co", "Co", "Co", "Al", "Al", "Al", "Co", "Co", "Co", "Al", "Al", "Al", "Co", "Co", "Co", "Al", "Al", "Al"], "cartesian_positions_angstrom": [[-4.035, 2.311, -15.09], [-1.992, 5.786, -15.089], [-6.024, -1.132, -15.089], [-2.011, 1.163, -14.321], [-4.018, 4.639, -14.321], [-6.023, 1.164, -14.241], [-6.023, -3.46, -13.467], [-4.005, -0.002, -13.467], [-2.019, 3.475, -13.467], [-4.121, 2.262, -12.628], [-1.903, 5.736, -12.626], [-6.022, -1.031, -12.628], [-2.01, 1.163, -11.995], [-4.016, 4.64, -11.993], [-3.699, -0.176, -11.06], [-6.022, -3.103, -11.058], [-2.327, 3.298, -11.06], [-4.008, 0.0, -8.625], [-6.017, 3.481, -8.624], [-2.005, 3.476, -8.625], [-6.017, 1.161, -7.812], [-2.004, 1.16, -7.78], [-4.01, 4.636, -7.78], [-2.007, 1.158, -5.325], [-4.013, -2.317, -5.325], [0.0, 4.634, -5.325], [0.0, 2.317, -4.506], [-2.007, 5.793, -4.506], [-4.013, 2.317, -4.506], [0.0, 2.317, -2.048], [-2.007, -1.158, -2.048], [-4.013, 2.317, -2.048], [-4.013, 0.0, -1.229], [0.0, 6.951, -1.229], [-2.007, 3.476, -1.229], [-4.013, 0.0, 1.229], [0.0, 0.0, 1.229], [-2.007, 3.476, 1.229], [-2.007, 1.158, 2.048], [-4.013, 4.634, 2.048], [0.0, 4.634, 2.048], [-2.007, 1.158, 4.506], [-4.013, -2.317, 4.506], [0.0, 4.634, 4.506], [0.0, 2.317, 5.325], [-2.007, 5.793, 5.325], [-4.013, 2.317, 5.325], [-2.009, -1.155, 7.713], [-6.024, -1.157, 7.838], [-4.016, 2.32, 7.838], [-0.037, -0.017, 8.635], [-3.983, -0.016, 8.629], [-2.01, 3.518, 8.632], [-0.667, -0.378, 10.987], [-3.37, -0.374, 10.987], [-2.022, 4.232, 10.989], [-4.146, -2.382, 12.48], [-5.914, 1.093, 12.477], [-2.018, 1.302, 12.478], [-4.007, -0.004, 13.226], [-0.029, -0.003, 13.227], [-2.02, 3.5, 13.229], [-2.021, -1.153, 14.078], [-0.014, 2.322, 14.081], [-4.028, 2.322, 14.08], [-0.012, 4.638, 14.854], [-4.028, -2.313, 14.855], [-2.021, 1.165, 14.856], [-4.026, 0.004, 15.693], [-0.016, 0.004, 15.693], [-2.021, 3.482, 15.694], [-4.026, 2.322, 16.51], [-0.014, 2.322, 16.51], [-2.02, -1.153, 16.512], [-2.021, 1.164, 17.317], [-4.028, -2.312, 17.313], [-0.014, 4.639, 17.313], [-0.011, 0.005, 18.132], [-2.019, 3.483, 18.132], [-4.028, 0.005, 18.132], [-4.024, 2.32, 18.949], [-0.017, 2.321, 18.949], [-2.02, -1.149, 18.949], [-2.019, 1.164, 19.752], [-4.026, -2.312, 19.748], [-0.012, 4.64, 19.748], [-0.012, 0.004, 20.572], [-2.02, 3.483, 20.572], [-4.028, 0.005, 20.572]]}, "structure_relaxed_in_r2scan": {"lattice_angstrom": [[0.0, 6.951, 0.0], [-6.02, -3.476, 0.0], [-2.001, -3.482, 36.453]], "species": ["Co", "Co", "Co", "Al", "Al", "Al", "Co", "Co", "Co", "Al", "Al", "Al", "Co", "Co", "Ge", "Ge", "Ge", "Ge", "Ge", "Ge", "Ge", "Ge", "Ge", "Ge", "Ge", "Ge", "Ge", "Ge", "Ge", "Ge", "Ge", "Ge", "Ge", "Ge", "Ge", "Ge", "Ge", "Ge", "Ge", "Ge", "Ge", "Ge", "Ge", "Ge", "Ge", "Ge", "Ge", "Ge", "Ge", "Ge", "Ge", "Ge", "Ge", "Ge", "Ge", "Ge", "Ge", "Ge", "Ge", "Co", "Co", "Co", "Al", "Al", "Al", "Co", "Co", "Co", "Al", "Al", "Al", "Co", "Co", "Co", "Al", "Al", "Al", "Co", "Co", "Co", "Al", "Al", "Al", "Co", "Co", "Co", "Al", "Al", "Al"], "cartesian_positions_angstrom": [[-4.048, 2.317, -15.077], [-2.002, 5.791, -15.076], [-6.036, -1.127, -15.077], [-2.021, 1.166, -14.298], [-4.026, 4.644, -14.299], [-6.033, 1.167, -14.24], [-6.032, -3.46, -13.449], [-4.028, 0.009, -13.454], [-2.025, 3.48, -13.449], [-4.118, 2.269, -12.61], [-1.928, 5.749, -12.616], [-6.03, -1.044, -12.61], [-2.014, 1.161, -11.966], [-4.017, 4.641, -11.966], [-3.721, -0.168, -11.038], [-6.029, -3.117, -11.035], [-2.322, 3.305, -11.034], [-4.038, 0.016, -8.608], [-6.029, 3.468, -8.608], [-2.004, 3.488, -8.608], [-6.024, 1.162, -7.789], [-2.008, 1.158, -7.79], [-4.013, 4.637, -7.79], [-2.007, 1.158, -5.325], [-4.013, -2.317, -5.325], [0.0, 4.634, -5.325], [0.0, 2.317, -4.506], [-2.007, 5.793, -4.506], [-4.013, 2.317, -4.506], [0.0, 2.317, -2.048], [-2.007, -1.158, -2.048], [-4.013, 2.317, -2.048], [-4.013, 0.0, -1.229], [0.0, 6.951, -1.229], [-2.007, 3.476, -1.229], [-4.013, 0.0, 1.229], [0.0, 0.0, 1.229], [-2.007, 3.476, 1.229], [-2.007, 1.158, 2.048], [-4.013, 4.634, 2.048], [0.0, 4.634, 2.048], [-2.007, 1.158, 4.506], [-4.013, -2.317, 4.506], [0.0, 4.634, 4.506], [0.0, 2.317, 5.325], [-2.007, 5.793, 5.325], [-4.013, 2.317, 5.325], [-2.006, -1.16, 7.728], [-6.018, -1.16, 7.837], [-4.011, 2.316, 7.837], [-0.019, -0.023, 8.629], [-3.972, -0.025, 8.635], [-1.997, 3.503, 8.629], [-0.62, -0.364, 11.001], [-3.352, -0.381, 10.999], [-2.005, 4.193, 11.001], [-4.167, -2.384, 12.429], [-5.904, 1.089, 12.431], [-2.026, 1.322, 12.428], [-3.996, -0.012, 13.221], [-0.022, 0.0, 13.24], [-2.019, 3.492, 13.238], [-2.02, -1.153, 14.048], [-0.01, 2.324, 14.044], [-4.026, 2.318, 14.043], [-0.022, 4.644, 14.839], [-4.038, -2.31, 14.842], [-2.027, 1.174, 14.844], [-4.029, 0.007, 15.672], [-0.021, 0.005, 15.678], [-2.024, 3.489, 15.677], [-4.028, 2.323, 16.486], [-0.016, 2.323, 16.485], [-2.027, -1.147, 16.493], [-2.022, 1.167, 17.301], [-4.029, -2.311, 17.296], [-0.016, 4.641, 17.294], [-0.013, 0.004, 18.118], [-2.02, 3.487, 18.117], [-4.032, 0.005, 18.116], [-4.022, 2.32, 18.933], [-0.016, 2.32, 18.933], [-2.02, -1.149, 18.935], [-2.018, 1.164, 19.738], [-4.025, -2.311, 19.739], [-0.012, 4.638, 19.739], [-0.006, 0.002, 20.563], [-2.018, 3.482, 20.564], [-4.026, 0.004, 20.564]]}}, {"contact_face": "(111)", "contact_strains_percent": [0.5, 0.5], "area_angstrom2": 97.6, "formula": "Al49Co55Ge98", "electron_barrier_eV": 0.57, "hole_barrier_eV": 0.09, "interface_energy_J_per_m2": 1.49, "k_mesh": [4, 4, 1], "largest_force_eV_per_angstrom": 0.077, "relaxation_settled": true, "thickest_mixed_layer_angstrom": 0.0, "contact_atoms": 104, "contact_atoms_over_3.6_angstrom_from_the_semiconductors": 63, "structure_from_the_learned_potential": {"lattice_angstrom": [[-2.007, 10.427, 0.0], [-8.027, -6.951, 0.0], [-1.399, -2.495, 34.495]], "species": ["Co", "Co", "Co", "Co", "Co", "Co", "Co", "Al", "Al", "Al", "Al", "Al", "Al", "Al", "Co", "Co", "Co", "Co", "Co", "Co", "Co", "Al", "Al", "Al", "Al", "Al", "Al", "Al", "Co", "Co", "Co", "Co", "Co", "Co", "Ge", "Ge", "Ge", "Ge", "Ge", "Ge", "Ge", "Ge", "Ge", "Ge", "Ge", "Ge", "Ge", "Ge", "Ge", "Ge", "Ge", "Ge", "Ge", "Ge", "Ge", "Ge", "Ge", "Ge", "Ge", "Ge", "Ge", "Ge", "Ge", "Ge", "Ge", "Ge", "Ge", "Ge", "Ge", "Ge", "Ge", "Ge", "Ge", "Ge", "Ge", "Ge", "Ge", "Ge", "Ge", "Ge", "Ge", "Ge", "Ge", "Ge", "Ge", "Ge", "Ge", "Ge", "Ge", "Ge", "Ge", "Ge", "Ge", "Ge", "Ge", "Ge", "Ge", "Ge", "Ge", "Ge", "Ge", "Ge", "Ge", "Ge", "Ge", "Ge", "Ge", "Ge", "Ge", "Ge", "Ge", "Ge", "Ge", "Ge", "Ge", "Ge", "Ge", "Ge", "Ge", "Ge", "Ge", "Ge", "Ge", "Ge", "Ge", "Ge", "Ge", "Ge", "Ge", "Ge", "Ge", "Ge", "Co", "Co", "Co", "Co", "Co", "Co", "Co", "Al", "Al", "Al", "Al", "Al", "Al", "Al", "Co", "Co", "Co", "Co", "Co", "Co", "Co", "Al", "Al", "Al", "Al", "Al", "Al", "Al", "Co", "Co", "Co", "Co", "Co", "Co", "Co", "Al", "Al", "Al", "Al", "Al", "Al", "Al", "Co", "Co", "Co", "Co", "Co", "Co", "Co", "Al", "Al", "Al", "Al", "Al", "Al", "Al", "Co", "Co", "Co", "Co", "Co", "Co", "Co", "Al", "Al", "Al", "Al", "Al", "Al", "Al"], "cartesian_positions_angstrom": [[-2.0, 3.498, -14.879], [-5.74, 2.014, -14.825], [-9.441, 0.522, -14.827], [-8.883, 4.475, -14.824], [-2.583, -0.496, -14.795], [-5.169, 5.996, -14.791], [-6.281, -1.962, -14.798], [-3.444, 1.674, -14.054], [-2.859, 5.656, -14.054], [-7.73, -3.793, -14.056], [-7.157, 0.192, -13.986], [-6.597, 4.158, -13.981], [-2.286, 9.612, -13.982], [-4.009, -2.297, -13.927], [-4.312, 3.837, -13.235], [-8.576, -1.624, -13.241], [-1.141, 1.324, -13.234], [-3.709, 7.808, -13.165], [-8.022, 2.336, -13.159], [-4.882, -0.142, -13.167], [-5.438, -4.134, -13.167], [-2.001, 3.497, -12.486], [-5.731, 2.034, -12.358], [-9.428, 0.506, -12.36], [-6.898, -5.955, -12.356], [-2.586, -0.509, -12.326], [-5.176, 6.007, -12.323], [-6.266, -1.96, -12.327], [-3.411, 1.674, -11.727], [-2.87, 5.626, -11.724], [-7.744, -3.766, -11.727], [-7.164, 0.157, -11.454], [-6.56, 4.164, -11.454], [-2.31, 9.637, -11.45], [-8.722, -1.76, -10.864], [-4.112, 3.777, -10.855], [-1.191, 1.531, -10.852], [-8.021, 2.336, -10.8], [-3.541, 7.697, -10.805], [-5.616, -4.223, -10.808], [-4.868, 0.062, -10.807], [-2.046, 10.31, -8.907], [-7.9, 0.027, -8.906], [-6.098, 3.575, -8.907], [-2.002, 3.462, -8.703], [-3.973, 7.003, -8.504], [-4.075, 0.001, -8.5], [-5.99, -3.53, -8.5], [-4.045, 4.628, -7.82], [-8.011, -2.281, -7.821], [-1.983, 1.12, -7.814], [-1.899, 8.08, -7.805], [-6.04, 1.268, -7.806], [-8.103, 4.562, -7.805], [-4.01, -2.319, -7.735], [-8.027, -2.317, -5.325], [-2.007, 8.11, -5.325], [-6.02, 1.158, -5.325], [-8.027, 4.634, -5.325], [-2.007, 1.158, -5.325], [-4.013, 4.634, -5.325], [-4.013, -2.317, -5.325], [-6.02, -1.158, -4.506], [-8.027, 2.317, -4.506], [-4.013, 2.317, -4.506], [-6.02, 5.793, -4.506], [-8.027, -4.634, -4.506], [-2.007, 5.793, -4.506], [-2.007, -1.158, -4.506], [-6.02, -1.158, -2.048], [-8.027, 2.317, -2.048], [-4.013, 2.317, -2.048], [-6.02, 5.793, -2.048], [-8.027, -4.634, -2.048], [-2.007, 5.793, -2.048], [-2.007, -1.158, -2.048], [-4.013, 0.0, -1.229], [-6.02, 3.476, -1.229], [-2.007, 3.476, -1.229], [-4.013, 6.951, -1.229], [-6.02, -3.476, -1.229], [-8.027, 0.0, -1.229], [-2.007, 10.427, -1.229], [-4.013, 0.0, 1.229], [-6.02, 3.476, 1.229], [-2.007, 3.476, 1.229], [-4.013, 6.951, 1.229], [-6.02, -3.476, 1.229], [-8.027, 0.0, 1.229], [0.0, 0.0, 1.229], [-2.007, 1.158, 2.048], [-4.013, 4.634, 2.048], [-8.027, -2.317, 2.048], [-2.007, 8.11, 2.048], [-4.013, -2.317, 2.048], [-6.02, 1.158, 2.048], [-8.027, 4.634, 2.048], [-2.007, 1.158, 4.506], [-4.013, 4.634, 4.506], [-8.027, -2.317, 4.506], [-2.007, 8.11, 4.506], [-4.013, -2.317, 4.506], [-6.02, 1.158, 4.506], [-8.027, 4.634, 4.506], [-8.027, -4.634, 5.325], [-2.007, 5.793, 5.325], [-6.02, -1.158, 5.325], [-8.027, 2.317, 5.325], [-2.007, -1.158, 5.325], [-4.013, 2.317, 5.325], [-6.02, 5.793, 5.325], [-3.945, 2.266, 7.76], [-2.08, 5.648, 7.782], [-1.919, -1.103, 7.782], [-7.987, -4.561, 7.804], [-6.095, 5.86, 7.806], [-6.16, -1.116, 7.797], [-7.982, 2.29, 7.851], [-4.015, 6.966, 8.426], [-4.069, -0.078, 8.519], [-5.887, 3.492, 8.604], [-9.892, 3.609, 8.747], [-8.258, -0.045, 8.83], [-6.094, -3.35, 8.866], [-1.981, 3.331, 8.887], [-8.502, -2.27, 10.77], [-4.439, 3.182, 10.789], [-7.348, 5.498, 10.81], [-4.779, -0.736, 10.805], [-1.232, 0.627, 10.804], [-3.712, 7.15, 10.807], [-7.865, 1.696, 10.84], [-2.014, 2.853, 11.372], [-6.247, -2.661, 11.425], [-8.864, 3.785, 11.496], [-1.307, 6.79, 11.493], [-5.142, 5.304, 11.683], [-2.535, -1.14, 11.698], [-5.693, 1.345, 11.694], [-7.713, -4.471, 12.269], [-2.824, 4.994, 12.276], [-3.983, -2.97, 12.296], [-2.244, 8.928, 12.299], [-7.088, -0.497, 12.334], [-3.411, 1.032, 12.336], [-6.573, 3.483, 12.404], [-8.554, -2.316, 13.127], [-1.099, 0.688, 13.162], [-7.438, 5.644, 13.179], [-3.673, 7.12, 13.181], [-4.248, 3.165, 13.184], [-4.828, -0.83, 13.192], [-8.002, 1.657, 13.205], [-1.964, 2.833, 13.936], [-6.271, -2.644, 13.949], [-1.388, 6.785, 13.957], [-8.859, 3.816, 13.966], [-5.125, 5.309, 14.012], [-2.534, -1.151, 14.012], [-5.694, 1.335, 14.022], [-7.704, -4.455, 14.773], [-2.818, 4.974, 14.778], [-3.98, -2.971, 14.796], [-2.25, 8.94, 14.792], [-7.127, -0.496, 14.798], [-3.389, 1.01, 14.794], [-6.566, 3.489, 14.824], [-4.835, -0.822, 15.609], [-1.1, 0.674, 15.599], [-4.257, 3.16, 15.606], [-7.424, 5.641, 15.618], [-8.559, -2.312, 15.594], [-3.685, 7.12, 15.61], [-7.993, 1.661, 15.622], [-1.961, 2.826, 16.407], [-6.27, -2.639, 16.419], [-1.391, 6.789, 16.418], [-2.538, -1.152, 16.424], [-5.695, 1.337, 16.431], [-8.85, 3.816, 16.426], [-5.124, 5.305, 16.433], [-3.398, 1.004, 17.213], [-7.697, -4.458, 17.233], [-2.824, 4.974, 17.226], [-3.978, -2.976, 17.241], [-7.131, -0.489, 17.234], [-2.255, 8.941, 17.232], [-6.561, 3.49, 17.253], [-8.555, -2.306, 18.044], [-4.835, -0.821, 18.034], [-7.994, 1.665, 18.054], [-1.103, 0.67, 18.031], [-4.261, 3.158, 18.034], [-7.416, 5.637, 18.063], [-3.687, 7.118, 18.05], [-1.954, 2.829, 18.838], [-6.27, -2.64, 18.867], [-1.395, 6.792, 18.863], [-2.542, -1.165, 18.847], [-5.707, 1.34, 18.85], [-8.849, 3.815, 18.87], [-5.121, 5.306, 18.873]]}, "structure_relaxed_in_r2scan": {"lattice_angstrom": [[-2.007, 10.427, 0.0], [-8.027, -6.951, 0.0], [-1.376, -2.476, 34.503]], "species": ["Co", "Co", "Co", "Co", "Co", "Co", "Co", "Al", "Al", "Al", "Al", "Al", "Al", "Al", "Co", "Co", "Co", "Co", "Co", "Co", "Co", "Al", "Al", "Al", "Al", "Al", "Al", "Al", "Co", "Co", "Co", "Co", "Co", "Co", "Ge", "Ge", "Ge", "Ge", "Ge", "Ge", "Ge", "Ge", "Ge", "Ge", "Ge", "Ge", "Ge", "Ge", "Ge", "Ge", "Ge", "Ge", "Ge", "Ge", "Ge", "Ge", "Ge", "Ge", "Ge", "Ge", "Ge", "Ge", "Ge", "Ge", "Ge", "Ge", "Ge", "Ge", "Ge", "Ge", "Ge", "Ge", "Ge", "Ge", "Ge", "Ge", "Ge", "Ge", "Ge", "Ge", "Ge", "Ge", "Ge", "Ge", "Ge", "Ge", "Ge", "Ge", "Ge", "Ge", "Ge", "Ge", "Ge", "Ge", "Ge", "Ge", "Ge", "Ge", "Ge", "Ge", "Ge", "Ge", "Ge", "Ge", "Ge", "Ge", "Ge", "Ge", "Ge", "Ge", "Ge", "Ge", "Ge", "Ge", "Ge", "Ge", "Ge", "Ge", "Ge", "Ge", "Ge", "Ge", "Ge", "Ge", "Ge", "Ge", "Ge", "Ge", "Ge", "Ge", "Ge", "Ge", "Co", "Co", "Co", "Co", "Co", "Co", "Co", "Al", "Al", "Al", "Al", "Al", "Al", "Al", "Co", "Co", "Co", "Co", "Co", "Co", "Co", "Al", "Al", "Al", "Al", "Al", "Al", "Al", "Co", "Co", "Co", "Co", "Co", "Co", "Co", "Al", "Al", "Al", "Al", "Al", "Al", "Al", "Co", "Co", "Co", "Co", "Co", "Co", "Co", "Al", "Al", "Al", "Al", "Al", "Al", "Al", "Co", "Co", "Co", "Co", "Co", "Co", "Co", "Al", "Al", "Al", "Al", "Al", "Al", "Al"], "cartesian_positions_angstrom": [[-2.005, 3.49, -14.869], [-5.747, 2.005, -14.804], [-9.446, 0.518, -14.807], [-8.885, 4.466, -14.805], [-2.582, -0.501, -14.785], [-5.174, 5.986, -14.778], [-6.289, -1.965, -14.787], [-3.447, 1.667, -14.044], [-2.865, 5.649, -14.046], [-7.734, -3.796, -14.048], [-7.16, 0.186, -13.968], [-6.602, 4.155, -13.964], [-2.292, 9.606, -13.968], [-4.015, -2.3, -13.922], [-4.312, 3.826, -13.224], [-8.593, -1.631, -13.226], [-1.146, 1.329, -13.224], [-3.712, 7.791, -13.153], [-8.03, 2.331, -13.127], [-4.878, -0.135, -13.156], [-5.458, -4.134, -13.152], [-2.006, 3.493, -12.472], [-5.739, 2.026, -12.338], [-9.438, 0.505, -12.338], [-6.9, -5.958, -12.339], [-2.59, -0.508, -12.325], [-5.186, 5.996, -12.321], [-6.278, -1.958, -12.326], [-3.402, 1.686, -11.697], [-2.878, 5.608, -11.7], [-7.764, -3.761, -11.704], [-7.172, 0.139, -11.443], [-6.555, 4.174, -11.439], [-2.338, 9.638, -11.441], [-8.728, -1.746, -10.854], [-4.146, 3.769, -10.854], [-1.173, 1.512, -10.85], [-8.031, 2.332, -10.742], [-3.552, 7.702, -10.802], [-5.621, -4.231, -10.801], [-4.885, 0.055, -10.806], [-2.052, 10.299, -8.907], [-7.899, 0.042, -8.906], [-6.125, 3.58, -8.908], [-2.003, 3.474, -8.604], [-3.995, 7.005, -8.506], [-4.071, -0.005, -8.506], [-5.986, -3.511, -8.499], [-4.062, 4.629, -7.821], [-8.001, -2.266, -7.814], [-1.982, 1.114, -7.811], [-1.908, 8.063, -7.81], [-6.031, 1.273, -7.811], [-8.121, 4.574, -7.809], [-4.01, -2.316, -7.723], [-8.027, -2.317, -5.325], [-2.007, 8.11, -5.325], [-6.02, 1.158, -5.325], [-8.027, 4.634, -5.325], [-2.007, 1.158, -5.325], [-4.013, 4.634, -5.325], [-4.013, -2.317, -5.325], [-6.02, -1.158, -4.506], [-8.027, 2.317, -4.506], [-4.013, 2.317, -4.506], [-6.02, 5.793, -4.506], [-8.027, -4.634, -4.506], [-2.007, 5.793, -4.506], [-2.007, -1.158, -4.506], [-6.02, -1.158, -2.048], [-8.027, 2.317, -2.048], [-4.013, 2.317, -2.048], [-6.02, 5.793, -2.048], [-8.027, -4.634, -2.048], [-2.007, 5.793, -2.048], [-2.007, -1.158, -2.048], [-4.013, 0.0, -1.229], [-6.02, 3.476, -1.229], [-2.007, 3.476, -1.229], [-4.013, 6.951, -1.229], [-6.02, -3.476, -1.229], [-8.027, 0.0, -1.229], [-2.007, 10.427, -1.229], [-4.013, 0.0, 1.229], [-6.02, 3.476, 1.229], [-2.007, 3.476, 1.229], [-4.013, 6.951, 1.229], [-6.02, -3.476, 1.229], [-8.027, 0.0, 1.229], [0.0, 0.0, 1.229], [-2.007, 1.158, 2.048], [-4.013, 4.634, 2.048], [-8.027, -2.317, 2.048], [-2.007, 8.11, 2.048], [-4.013, -2.317, 2.048], [-6.02, 1.158, 2.048], [-8.027, 4.634, 2.048], [-2.007, 1.158, 4.506], [-4.013, 4.634, 4.506], [-8.027, -2.317, 4.506], [-2.007, 8.11, 4.506], [-4.013, -2.317, 4.506], [-6.02, 1.158, 4.506], [-8.027, 4.634, 4.506], [-8.027, -4.634, 5.325], [-2.007, 5.793, 5.325], [-6.02, -1.158, 5.325], [-8.027, 2.317, 5.325], [-2.007, -1.158, 5.325], [-4.013, 2.317, 5.325], [-6.02, 5.793, 5.325], [-3.979, 2.263, 7.76], [-2.09, 5.663, 7.792], [-2.003, -1.139, 7.736], [-8.012, -4.559, 7.809], [-6.109, 5.854, 7.807], [-6.184, -1.117, 7.792], [-8.029, 2.323, 7.854], [-4.032, 6.956, 8.448], [-4.097, -0.086, 8.505], [-5.916, 3.496, 8.61], [-10.066, 3.566, 8.622], [-8.252, -0.02, 8.826], [-6.095, -3.364, 8.882], [-1.999, 3.344, 8.875], [-8.492, -2.273, 10.788], [-4.431, 3.21, 10.812], [-7.343, 5.492, 10.845], [-4.722, -0.738, 10.816], [-1.142, 0.586, 10.792], [-3.691, 7.158, 10.835], [-7.86, 1.7, 10.871], [-1.999, 2.859, 11.365], [-6.23, -2.637, 11.436], [-8.779, 3.773, 11.63], [-1.289, 6.797, 11.521], [-5.125, 5.3, 11.711], [-2.509, -1.145, 11.722], [-5.663, 1.358, 11.698], [-7.68, -4.474, 12.288], [-2.801, 5.002, 12.297], [-3.956, -2.967, 12.317], [-2.22, 8.926, 12.326], [-7.058, -0.49, 12.347], [-3.362, 1.033, 12.333], [-6.538, 3.486, 12.447], [-8.526, -2.31, 13.15], [-1.067, 0.692, 13.171], [-7.4, 5.66, 13.218], [-3.658, 7.123, 13.215], [-4.224, 3.166, 13.201], [-4.803, -0.819, 13.2], [-7.967, 1.652, 13.235], [-1.937, 2.837, 13.949], [-6.243, -2.633, 13.968], [-1.369, 6.789, 13.979], [-8.827, 3.823, 14.015], [-5.097, 5.317, 14.044], [-2.508, -1.146, 14.035], [-5.665, 1.336, 14.042], [-7.682, -4.441, 14.792], [-2.794, 4.976, 14.797], [-3.958, -2.961, 14.818], [-2.225, 8.947, 14.815], [-7.107, -0.491, 14.813], [-3.366, 1.016, 14.802], [-6.537, 3.493, 14.856], [-4.814, -0.814, 15.624], [-1.078, 0.683, 15.612], [-4.231, 3.164, 15.625], [-7.401, 5.651, 15.644], [-8.537, -2.303, 15.616], [-3.662, 7.128, 15.632], [-7.97, 1.666, 15.647], [-1.94, 2.834, 16.426], [-6.25, -2.629, 16.441], [-1.371, 6.797, 16.44], [-2.517, -1.143, 16.445], [-5.673, 1.343, 16.452], [-8.831, 3.826, 16.453], [-5.102, 5.312, 16.459], [-3.376, 1.013, 17.229], [-7.677, -4.447, 17.253], [-2.802, 4.983, 17.247], [-3.957, -2.966, 17.261], [-7.11, -0.48, 17.254], [-2.234, 8.95, 17.254], [-6.541, 3.498, 17.278], [-8.537, -2.295, 18.068], [-4.815, -0.812, 18.052], [-7.976, 1.673, 18.079], [-1.084, 0.68, 18.049], [-4.242, 3.168, 18.054], [-7.398, 5.648, 18.09], [-3.666, 7.126, 18.071], [-1.935, 2.84, 18.86], [-6.249, -2.629, 18.889], [-1.376, 6.804, 18.89], [-2.52, -1.153, 18.868], [-5.687, 1.349, 18.871], [-8.83, 3.827, 18.895], [-5.103, 5.317, 18.897]]}}], "notes_on_the_results": {"notes": ["at electron barriers under 0.28 eV the Fermi level is inside r²SCAN's own conduction band, whose electrons may hold the barrier up", "the search could add or remove atoms at the chemical potentials given, as if from a reservoir, and the interface energy includes what that gained; had the two crystals been their only source, with pure elements left over, the same cells would give 1.39 J/m², or less if those elements reacted in turn"]}, "run_times": ["structure search with the learned potential PET-MAD, 4 runs (89 to 202 atoms): 526 to 1,148 s each on 16 vCPUs (AMD EPYC).", "r²SCAN relaxation in our DFT code, 3 runs (89 to 202 atoms): 58 to 400 s each on 16 vCPUs (AMD EPYC).", "r²SCAN single point in our DFT code (93 atoms): 674 s on 16 vCPUs (Intel Xeon).", "r²SCAN single point in our DFT code (89 atoms): 68 s on 16 vCPUs (AMD EPYC).", "r²SCAN single point in our DFT code (202 atoms): 424 s on 60 vCPUs (AMD EPYC)."]}